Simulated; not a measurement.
{"formula": "CrTiF6", "space_group": "P-1", "property": "band gap and magnetic moments under pressure", "method": {"name": "r²SCAN+U (U = 1 eV on Cr and 1.4 eV on Ti), from cells of slightly less and more volume with the shape and atoms relaxed, at 0 K", "program": "our DFT code", "known_error": "In our tests of r²SCAN on nine mostly stiff crystals without moments, the gap's dE/d ln V was on average 1.0 eV from the measured one and its dE/dP 7 meV per GPa, though a soft crystal's error per GPa can be many times that, and those tests say nothing of a magnet's slopes."}, "notes": ["The remaining notes are on the crystal's structure and ground state.", "In our tests on five chlorides and bromides, the gap in r²SCAN with a U was up to 1.5 eV too narrow. We have tested no fluoride, whose gap may be several eV too narrow.", "r²SCAN+U can choose the wrong magnetic order, or give one to a crystal that really has none.", "With a U, an order of the d orbitals can distort a crystal far more than it really does."], "caution": "Some of these results are doubtful; see the notes after them.", "structure": {"cell": {"a": 4.994, "b": 5.044, "c": 5.373, "alpha": 90.02, "beta": 117.6, "gamma": 119.23}, "sites": [["Cr", "1a", 0, 0, 0], ["Ti", "1g", 0, 0.5, 0.5], ["F", "2i", 0.1145, 0.873, 0.7461], ["F", "2i", 0.125, 0.7521, 0.241], ["F", "2i", 0.4903, 0.3572, 0.2376]], "relaxed_in": "r²SCAN+U (U = 1 eV on Cr and 1.4 eV on Ti)", "starting_structure": "a calculated one from the Open Quantum Materials Database"}, "values": {"gap_slope_with_pressure_meV_per_GPa": 22.7, "gap_slope_with_log_volume_eV": -0.6, "least_direct_gap_slope_with_log_volume_eV": -0.66, "log_moment_slope_with_log_volume": 0.0, "hydrostatic_bulk_modulus_GPa": 26.5}, "ground_state": {"method": "r²SCAN+U", "program": "our DFT code", "energy_above_hull_meV_per_atom": 0, "band_gap_eV": 1.43, "magnetic_order": "antiferromagnetic"}, "repeats": [{"of": "a calculation under pressure", "report": ["This is VASP's calculation of the response to pressure, in r²SCAN+U, after the crystal was relaxed again.", "Under pressure: with 2% less and more volume (steps of 0.02 in ln V), and the shape and atoms relaxed, in the same magnetic order, the pressure changes by +0.67 and −0.45 GPa, which is a bulk modulus of 27.9 GPa.", "The r²SCAN+U gap changes by +10 meV when squeezed and by −9 meV when stretched, so dE/d ln V is −0.47 eV and dE/dP is 16.8 meV per GPa.", "The least direct gap changes by +12 meV when squeezed and by −8 meV when stretched, so its dE/d ln V is −0.49 eV and its dE/dP is 17.4 meV per GPa.", "The integral of the spin density's size, which is 0.51 μB per atom, changes by +0.01% when squeezed and by −0.02% when stretched, so d ln m/d ln V is −0.01.", "To allow for noise, this repeat takes a kink 1.5 times as large as a first run would. It may leave a strained cell's shape less fully relaxed, and doesn't refine its search for the band edges."], "run_times": {"this_calculation": ["The learned potential PET-OMat, finite-difference Hessian to precondition DFT's relaxation, 6 runs (16 atoms): 8 to 10 s each on 4 vCPUs, summing to 54 s."]}}], "notes_on_the_results": {"notes": ["With 2% less and more volume (steps of 0.02 in ln V), and the shape and atoms relaxed, in the same magnetic order, the pressure changes by +0.56 and −0.50 GPa, which is a bulk modulus of 26.5 GPa. Each 1% of volume changes a by 0.53%, b by 0.54% and c by 0.10%, and the angles too.", "The r²SCAN+U gap changes by +11 meV when squeezed and by −13 meV when stretched, so dE/d ln V is −0.60 eV and dE/dP is 22.7 meV per GPa.", "The least direct gap changes by +13 meV when squeezed and by −14 meV when stretched, so its dE/d ln V is −0.66 eV and its dE/dP is 25.0 meV per GPa.", "The integral of the spin density's size, which is 0.51 μB per atom, changes by 0.00% when squeezed and by −0.01% when stretched, so d ln m/d ln V is 0.00.", "A slope of under 1 eV in the volume is within the method's error, so even its sign is unsure.", "The remaining notes are on the crystal's structure and ground state.", "The crystal's relaxation began in space group R-3 with 8 atoms in the primitive cell, and didn't keep that symmetry."]}, "run_times": {"this_property": ["Our DFT code, r²SCAN+U relaxation in a fixed cell, 9 runs (16 atoms, 200 k-points, spin-polarised): from 34 s (1 step) to 79 s (5 steps) on 16 vCPUs, summing to 7.8 min.", "Our DFT code, r²SCAN+U single point with band energies, 3 runs (16 atoms, 200 k-points, spin-polarised): from 18 s (bands at 74 k-points) to 29 s (bands at 75 k-points) on 16 vCPUs (AMD EPYC), summing to 69 s.", "Together these used 2.4 vCPU-hours."]}}